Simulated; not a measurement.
{"material": "amorphous SiO₂/largely crystalline HfO₂ with an oxide layer of 50% Lu and 50% Mo", "family": "dipole layers between amorphous silica and largely crystalline hafnia", "design": {"dopant": "Lu", "codopant": "Mo", "share": 50}, "added_cations_1e14_per_cm2": {"Lu": 3.63, "Mo": 3.63}, "method": "Learned potentials made this structure. NEP89 quenched the two films, and PET-MAD relaxed them, and then, with every mass set to 25 u, melted the middle of the stack at 5000 K, held it at 3200 K for 4.5 ps, cooled it to 1400 K in 9 ps and then to 100 K, and relaxed it. r²SCAN at 500 eV (PAW, Γ point, dipole correction) then relaxed it for up to 12 steps, towards 0.12 eV/Å. Atoms tagged 0 stayed where the potentials put them, and those tagged 2 moved as one body. The undoped stacks' and crystalline oxides' values were calculated beforehand in the DFT code, with the same PAW files. A threshold shift is the vacuum step of a blank, which is the same stack with a layer of HfO₂, less this stack's.", "check_against_measurements": "This method missed its check: for six elements, differences between mean shifts were 0.32 V off, where 0.25 was allowed and predicting no change gives 0.44. That supports a large change's direction, and not its size. The other quantities are unchecked. No measured shift was compared for Lu. No measured shift was compared for Mo.", "limits": "There is no silicon channel, gate metal or fixed charge, and the layer was put at the interface by hand. The potentials have no explicit long-range electrostatics. PET-MAD's energies favour large dipoles more than r²SCAN's do, so it probably exaggerates differences between layers. The slab's free faces can set its gap. The melt's height is fixed by an assumed volume for each oxide, which the added thickness mostly repeats.", "note": "This is one small glass. Its step scatters from glass to glass by 0.6 to 1.2 V, depending on the layer, so only the mean of many is a prediction. A state's shares are as the DFT code divides it among the atoms, and another division would give other shares.", "zero_of_the_shifts": "The blank only adds HfO₂ to HfO₂, which should shift nothing, yet its vacuum step lies 0.26 ± 0.05 V from that of the stack with no layer, for an unknown cause. So the zero of these shifts is unsure by about that much, and those from the blank were mostly more negative than the measured ones. This layer's mean shift is negative from the blank and positive from the stack with no layer, so the calculation doesn't show which way it moves a threshold.", "threshold_shift_of_all_cells_V": {"mean": -0.122, "standard_error": 0.081, "cells": 127, "mean_from_the_stack_with_no_layer": 0.147}, "r2SCAN": {"vacuum_step_hafnia_less_silica_eV": -1.897, "slab_gap_eV": 1.944, "highest_filled_state_shares": {"O": 0.83, "Si": 0.01, "Hf": 0.01, "Mo": 0.0, "Lu": 0.15}, "lowest_empty_state_shares": {"O": 0.38, "Si": 0.02, "Hf": 0.01, "Mo": 0.6, "Lu": 0.0}, "threshold_shift_V": 1.149, "largest_force_left_eV_per_angstrom": 0.079, "dopants": {"Lu": {"effective_coordination_number": 5.2, "oxygen_bond_angstrom": 2.204, "share_of_its_oxygens_on_Si": 0.35, "share_of_its_oxygens_on_Hf": 0.35}, "Mo": {"effective_coordination_number": 3.88, "oxygen_bond_angstrom": 1.783, "share_of_its_oxygens_on_Si": 0.25, "share_of_its_oxygens_on_Hf": 0.38}}, "Si_O_Si_bridges": 42, "oxygens_on_one_Si": 12, "O_O_bonds": 0}, "structure_from_the_learned_potentials": {"cell_angstrom": [10.5, 10.5, 30.0], "elements": "O Si Si O Si Si O O O O O O O O Si Si O Si O O Si O Si O O O O O O O O O Si Si Si Si O Si O O O O O O O O O Si Si Si O O Si O Si Si Si O O Si O Si O O O O O O O O Si O O O O Hf O Hf Hf O O Hf O O Hf O O O O O O O O O Hf O O O O Hf Hf O Hf Hf Hf O O Hf O Hf O O Hf Hf Hf O Hf O Hf Hf O Hf O O O O O O O O O O O O Hf O O Hf O O Hf Hf O O O O Mo O O O O O Lu O Lu Lu O O O Lu Mo O O O Mo O O O Mo O", "tags": "00111101010010011110101010000111100000111001111110000100010111100000100121211221211121122222111212121221122221222221121211111112212111122221121211111111111111111111111111", "positions_angstrom": [[3.792, 8.636, 7.757], [7.759, 6.128, 6.024], [9.714, 1.112, 9.493], [4.732, 10.187, 12.388], [10.479, 8.787, 9.047], [1.508, 10.445, 10.972], [2.529, 9.743, 5.828], [4.295, 4.967, 9.946], [0.84, 8.974, 7.631], [9.722, 7.332, 9.148], [9.82, 1.981, 8.159], [0.315, 0.647, 6.139], [0.979, 9.026, 10.337], [5.934, 2.507, 5.733], [5.158, 8.145, 8.498], [5.532, 9.516, 11.193], [7.855, 3.692, 12.02], [3.126, 1.412, 9.128], [4.239, 2.749, 11.837], [5.305, 6.587, 8.116], [6.114, 5.314, 17.591], [7.894, 6.068, 7.635], [3.492, 5.74, 13.115], [7.062, 10.428, 5.687], [6.473, 2.899, 9.845], [6.581, 5.103, 5.575], [7.075, 1.338, 7.885], [5.059, 8.904, 5.45], [7.426, 7.683, 5.615], [3.633, 7.406, 13.014], [4.916, 8.564, 10.014], [6.282, 0.215, 10.303], [7.92, 3.406, 10.412], [0.003, 4.905, 6.162], [1.467, 10.311, 6.912], [2.9, 5.617, 5.957], [6.392, 8.9, 7.755], [5.436, 4.038, 6.041], [2.808, 4.883, 11.911], [5.966, 7.758, 14.534], [8.72, 1.986, 10.4], [0.161, 3.307, 6.009], [8.515, 2.015, 5.836], [5.171, 5.666, 13.117], [6.275, 10.482, 15.602], [0.551, 1.111, 10.382], [2.787, 2.916, 9.693], [8.287, 2.924, 13.355], [6.108, 1.426, 9.189], [7.073, 1.446, 6.267], [10.377, 5.223, 7.761], [4.625, 1.343, 8.465], [3.629, 8.592, 6.121], [8.609, 4.734, 9.712], [6.535, 8.962, 6.116], [9.963, 1.967, 6.539], [4.356, 5.309, 8.38], [1.82, 2.793, 13.77], [9.2, 5.596, 5.441], [3.57, 3.811, 10.863], [2.983, 0.355, 10.378], [5.302, 7.331, 13.065], [9.401, 10.036, 9.143], [1.372, 5.433, 5.489], [4.016, 4.548, 5.37], [2.956, 5.472, 7.582], [5.168, 4.098, 7.656], [2.117, 0.875, 7.986], [9.873, 2.781, 13.638], [3.246, 7.139, 5.549], [9.157, 5.873, 8.614], [7.459, 3.615, 14.619], [4.289, 7.492, 24.63], [5.02, 2.251, 14.843], [0.792, 10.306, 24.586], [5.994, 0.134, 20.534], [4.253, 9.138, 20.975], [0.791, 3.686, 23.096], [4.292, 8.938, 23.108], [7.744, 3.899, 20.923], [6.043, 5.101, 22.614], [2.443, 5.651, 20.398], [1.064, 9.57, 17.379], [6.117, 4.164, 18.822], [4.29, 3.685, 23.098], [4.257, 1.198, 20.869], [1.189, 2.299, 16.929], [6.043, 10.351, 22.624], [0.79, 5.052, 24.571], [7.789, 10.306, 24.585], [7.793, 5.053, 24.571], [2.541, 5.1, 22.615], [4.366, 6.532, 20.692], [6.0, 1.644, 19.156], [2.638, 10.481, 20.5], [7.788, 2.248, 24.626], [7.721, 6.495, 20.711], [7.788, 7.493, 24.629], [0.7, 6.536, 20.781], [6.04, 6.348, 24.201], [7.716, 7.939, 19.266], [4.289, 2.246, 24.629], [0.791, 8.94, 23.111], [0.723, 3.084, 18.76], [9.571, 5.562, 17.113], [2.542, 2.571, 22.813], [9.541, 7.825, 22.819], [7.791, 8.939, 23.11], [9.54, 10.352, 22.629], [5.99, 5.357, 20.583], [6.04, 7.825, 22.818], [2.54, 10.352, 22.626], [9.54, 6.346, 24.201], [9.539, 1.104, 24.21], [2.54, 6.348, 24.201], [3.922, 2.449, 17.401], [9.608, 5.451, 20.491], [0.791, 2.248, 24.625], [9.461, 0.02, 20.478], [6.04, 1.1, 24.208], [7.686, 1.402, 13.733], [7.79, 2.644, 19.329], [9.127, 9.477, 18.646], [6.043, 6.65, 18.658], [9.256, 4.129, 18.731], [0.664, 3.964, 20.751], [7.778, 1.184, 20.787], [9.54, 2.573, 22.815], [4.295, 10.304, 24.582], [7.546, 5.354, 16.874], [4.292, 5.052, 24.571], [3.295, 9.803, 18.736], [0.773, 9.714, 20.87], [0.868, 4.836, 17.563], [4.263, 8.033, 19.14], [9.542, 5.1, 22.613], [6.039, 2.572, 22.814], [7.789, 3.687, 23.096], [2.541, 7.826, 22.818], [4.466, 3.937, 20.974], [4.178, 2.641, 19.405], [2.541, 1.103, 24.208], [7.927, 9.147, 20.934], [0.791, 7.492, 24.63], [7.24, 2.234, 16.909], [2.533, 5.275, 14.403], [9.971, 9.123, 16.962], [9.319, 6.746, 18.74], [6.205, 8.187, 12.033], [0.209, 5.072, 12.426], [2.744, 4.15, 18.996], [2.173, 1.646, 19.427], [2.906, 4.256, 16.773], [10.297, 4.925, 15.156], [0.685, 1.012, 14.357], [3.607, 1.221, 13.171], [4.773, 5.246, 16.755], [9.681, 10.247, 15.632], [9.718, 1.666, 19.273], [2.662, 0.758, 17.123], [6.686, 2.029, 15.263], [7.587, 8.324, 16.918], [2.684, 6.934, 18.872], [2.583, 0.526, 15.045], [0.808, 4.346, 13.813], [1.553, 0.147, 12.571], [10.089, 7.483, 16.304], [4.695, 8.473, 16.919], [6.137, 8.779, 16.019], [6.113, 9.219, 19.103]]}, "structure_after_r2SCAN": {"cell_angstrom": [10.5, 10.5, 30.0], "elements": "O Si Si O Si Si O O O O O O O O Si Si O Si O O Si O Si O O O O O O O O O Si Si Si Si O Si O O O O O O O O O Si Si Si O O Si O Si Si Si O O Si O Si O O O O O O O O Si O O O O Hf O Hf Hf O O Hf O O Hf O O O O O O O O O Hf O O O O Hf Hf O Hf Hf Hf O O Hf O Hf O O Hf Hf Hf O Hf O Hf Hf O Hf O O O O O O O O O O O O Hf O O Hf O O Hf Hf O O O O Mo O O O O O Lu O Lu Lu O O O Lu Mo O O O Mo O O O Mo O", "tags": "00111101010010011110101010000111100000111001111110000100010111100000100121211221211121122222111212121221122221222221121211111112212111122221121211111111111111111111111111", "positions_angstrom": [[3.792, 8.636, 7.757], [7.759, 6.128, 6.024], [9.716, 1.097, 9.484], [4.947, 10.086, 12.385], [10.483, 8.778, 9.041], [1.509, 10.431, 10.964], [2.529, 9.743, 5.828], [4.311, 4.99, 9.946], [0.84, 8.974, 7.631], [9.72, 7.332, 9.151], [9.82, 1.981, 8.159], [0.315, 0.647, 6.139], [0.999, 9.014, 10.319], [5.934, 2.507, 5.733], [5.158, 8.145, 8.498], [5.669, 9.483, 11.112], [7.944, 3.741, 11.951], [3.13, 1.414, 9.119], [4.361, 2.73, 11.717], [5.305, 6.587, 8.116], [6.385, 5.315, 17.232], [7.894, 6.068, 7.635], [3.687, 5.751, 13.018], [7.062, 10.428, 5.687], [6.48, 2.911, 9.822], [6.581, 5.103, 5.575], [7.075, 1.338, 7.885], [5.059, 8.904, 5.45], [7.426, 7.683, 5.615], [3.865, 7.4, 12.843], [4.883, 8.592, 9.997], [6.35, 0.206, 10.237], [7.94, 3.403, 10.362], [0.003, 4.905, 6.162], [1.467, 10.311, 6.912], [2.9, 5.617, 5.957], [6.392, 8.9, 7.755], [5.436, 4.038, 6.041], [2.874, 4.841, 11.909], [6.265, 7.711, 14.26], [8.709, 1.962, 10.383], [0.161, 3.307, 6.009], [8.515, 2.015, 5.836], [5.354, 5.611, 12.921], [6.529, 10.462, 15.325], [0.555, 1.095, 10.369], [2.788, 2.927, 9.661], [8.493, 2.905, 13.195], [6.112, 1.439, 9.172], [7.073, 1.446, 6.267], [10.377, 5.223, 7.761], [4.625, 1.343, 8.465], [3.629, 8.592, 6.121], [8.614, 4.723, 9.67], [6.535, 8.962, 6.116], [9.963, 1.967, 6.539], [4.356, 5.309, 8.38], [2.026, 2.807, 13.626], [9.2, 5.596, 5.441], [3.624, 3.786, 10.806], [3.001, 0.391, 10.41], [5.532, 7.27, 12.835], [9.404, 10.024, 9.138], [1.372, 5.433, 5.489], [4.016, 4.548, 5.37], [2.956, 5.472, 7.582], [5.168, 4.098, 7.656], [2.117, 0.875, 7.986], [10.086, 2.766, 13.423], [3.246, 7.139, 5.549], [9.157, 5.873, 8.614], [7.731, 3.556, 14.507], [4.515, 7.481, 24.253], [5.252, 2.245, 14.656], [1.018, 10.295, 24.208], [6.195, 0.119, 20.163], [4.474, 9.12, 20.606], [1.017, 3.675, 22.718], [4.518, 8.927, 22.731], [7.951, 3.872, 20.542], [6.269, 5.09, 22.237], [2.698, 5.604, 20.028], [1.321, 9.468, 16.94], [6.343, 4.16, 18.438], [4.516, 3.674, 22.721], [4.445, 1.179, 20.52], [1.141, 1.942, 16.573], [6.269, 10.34, 22.247], [1.016, 5.04, 24.193], [8.014, 10.294, 24.208], [8.019, 5.042, 24.194], [2.767, 5.089, 22.238], [4.616, 6.529, 20.335], [6.165, 1.64, 18.82], [2.851, 10.441, 20.146], [8.014, 2.237, 24.249], [7.965, 6.464, 20.351], [8.014, 7.481, 24.252], [0.953, 6.485, 20.36], [6.266, 6.337, 23.823], [7.97, 7.905, 18.912], [4.515, 2.235, 24.252], [1.017, 8.928, 22.734], [0.917, 3.0, 18.347], [9.813, 5.521, 16.695], [2.767, 2.56, 22.436], [9.767, 7.814, 22.442], [8.017, 8.928, 22.732], [9.765, 10.34, 22.252], [6.238, 5.336, 20.21], [6.266, 7.814, 22.44], [2.766, 10.341, 22.249], [9.766, 6.335, 23.824], [9.765, 1.093, 23.832], [2.766, 6.336, 23.823], [4.043, 2.486, 17.05], [9.847, 5.402, 20.1], [1.017, 2.237, 24.248], [9.68, -0.008, 20.119], [6.266, 1.089, 23.83], [7.881, 1.39, 13.512], [8.005, 2.601, 18.937], [9.4, 9.424, 18.312], [6.298, 6.632, 18.307], [9.496, 4.088, 18.357], [0.874, 3.908, 20.372], [7.978, 1.141, 20.392], [9.766, 2.562, 22.438], [4.521, 10.293, 24.205], [7.809, 5.344, 16.517], [4.518, 5.04, 24.194], [3.501, 9.733, 18.392], [0.994, 9.678, 20.513], [1.071, 4.642, 17.053], [4.506, 7.984, 18.779], [9.767, 5.089, 22.236], [6.265, 2.561, 22.437], [8.015, 3.676, 22.719], [2.767, 7.815, 22.441], [4.662, 3.947, 20.592], [4.353, 2.624, 19.063], [2.766, 1.091, 23.831], [8.164, 9.116, 20.572], [1.017, 7.481, 24.252], [7.508, 2.167, 16.723], [2.738, 5.336, 14.294], [10.2, 9.038, 16.626], [9.566, 6.696, 18.356], [6.429, 8.117, 11.788], [0.333, 4.837, 11.963], [2.915, 4.124, 18.635], [2.375, 1.599, 19.059], [3.198, 4.381, 16.409], [10.476, 5.036, 14.678], [0.835, 1.117, 14.428], [3.685, 1.124, 12.956], [5.067, 5.308, 16.366], [9.784, 10.187, 15.368], [9.93, 1.632, 18.942], [2.893, 0.688, 16.852], [6.901, 1.973, 15.072], [7.825, 8.276, 16.626], [2.979, 6.825, 18.436], [2.825, 0.498, 14.827], [1.018, 4.341, 13.418], [1.603, 0.114, 12.549], [10.296, 7.421, 15.904], [4.926, 8.434, 16.584], [6.387, 8.749, 15.724], [6.352, 9.19, 18.746]]}, "run_times": ["melt and quench of 2 cells with the learned potential PET-MAD, 64 runs (170 atoms): 2,502 to 6,261 s each on 4 vCPUs (AMD EPYC, Intel Xeon).", "r²SCAN relaxation, 128 runs (170 atoms): 121 to 1,230 s each on 16 vCPUs (AMD EPYC, Intel Xeon).", "HSE06 single point, 4 runs (170 atoms): 420 to 879 s each on 16 vCPUs (AMD EPYC)."]}